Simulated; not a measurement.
{"formula": "Ba2InAlO5", "space_group": "P6_3/mmc", "property": "barrier to an ion's migration", "of": {"ion": "Ba", "charge": 2, "mechanism": "vacancy", "path": "the easiest"}, "method": {"name": "r²SCAN in a supercell, on paths from nudged elastic bands in the learned potential PET-MAD", "program": "The DFT code, with UPET 0.3.1 and ASE 3.30 for the paths", "known_error": "For doubly charged ions in crystals without moments we have compared only four barriers with measurements, which plain r²SCAN missed by 0.1 to 0.3 eV, three of them too low."}, "notes": ["The barrier is the least energy, above the lowest form of one isolated vacancy, at which the hops that were found join into an endless path. The energy to make the vacancy, its binding to other defects, and zero-point motion are left out.", "The supercell has 108 atoms and repeats every 10.1 Å, with the crystal's lattice held. The vacancy is made by removing Ba²⁺, against a uniform background charge, so no polaron goes with it.", "The potential's own figures come from structures that the learned potential PET-MAD relaxed and DFT didn't. The potential was trained on r²SCAN, and has no notion of charge.", "An element's sites are numbered in the order in which the structure lists them.", "The search follows a limited number of forms and hops, and can miss a lower path.", "Fixed settings of the search for hops, unless a run says otherwise: BFGS relaxes the defect's forms to 0.015 eV/Å or for 150 steps, whichever comes first. Each hop is first relaxed halfway along, in up to 5 of the roomiest ways past the atoms in between. Only hops that may bear on a barrier, and a few more, get a band, by one of those ways. Another way gets one only if its middle lies below that band's top, so a lower way can be missed. A band starts with 5 to 9 images between its ends, and has springs of 1 eV/Å² and the improved tangent. FIRE moves it to 0.3 eV/Å or for 25 steps, and then, with its top image climbing and looser limits for the others, to 0.04 eV/Å or for 80 steps. A band that passes a resting place is split there. A top image that hasn't settled is then moved on its own, by BFGS. A hop is given up if its ends relax to other places, if over 0.12 eV/Å is left on its top image, or if an atom jumps over 2.2 Å between images. In a larger cell BFGS relaxes each form and saddle to 0.01 eV/Å or for 110 steps, with a saddle kept from moving along its unstable mode, or along its band if none is found. It counts as lost there if its fastest atom's distance to one of its 4 nearest neighbours changes by over 0.3 Å. Any band still running 120 minutes into the search is stopped, and so is any relaxation at 180 minutes.", "Fixed settings of the denser bands in PET-MAD: up to 12 hops that still have no saddle, and may decide the easiest path or the barrier that was asked for, get such bands from two starts, and keep the lower. Those have 7 to 35 images between their ends, whatever number the run has set, and springs of 5 eV/Å². FIRE moves them whole for up to 250 steps, and only then do their top images climb, by BFGS. They are given up 220 minutes into the search, and in this potential the search's other two limits on time are 180 minutes longer than usual.", "Fixed settings of DFT's correction of a hop: it takes up to 10 quasi-Newton steps, which start from the potential's force constants and move no atom over 0.2 Å. They end once the next is predicted to change the energy by under 0.02 eV, or 0.06 after the last that is allowed, and that change is added. A saddle whose first forces reach 0.15 eV/Å (rms) is also tested by a step off it, if any step is left.", "The remaining notes are on the crystal's structure and ground state.", "A real form can lie above another if it is made at high pressure or temperature. DFT can also misrank two forms, as r²SCAN puts rutile above anatase, and hcp Co above bcc.", "The gap of an oxide of Zn, Cd, In or tetravalent Sn in r²SCAN is often half the real one."], "caution": "Some of these results are doubtful; see the notes after them.", "structure": {"cell": {"a": 5.86, "c": 19.765}, "sites": [["Ba", "2a", 0, 0, 0], ["Ba", "2c", "1/3", "2/3", 0.25], ["Ba", "4f", "1/3", "2/3", 0.6057], ["In", "4f", "1/3", "2/3", 0.0667], ["Al", "4e", 0, 0, 0.1631], ["O", "2b", 0, 0, 0.25], ["O", "6g", 0.5, 0, 0], ["O", "12k", 0.1633, 0.3266, 0.1338]], "relaxed_in": "r²SCAN", "starting_structure": "a measured one from the Crystallography Open Database"}, "values": {"barrier_eV": 1.79, "path_crosses_the_crystal": "in the ab plane", "hops_calculated_in_DFT": [{"between": "Ba2 and Ba3", "length_Å": 4.43, "saddle_above_the_lowest_form_eV": 1.79}], "energy_above_the_lowest_form_eV": {"Ba2": 0.0, "Ba3": 0.36, "Ba1": 0.55}, "neighbours_of_the_moving_ion": {"at_the_limiting_saddle": "4 O at 2.48 to 2.77 Å and 2 Al at 3.12 Å", "nearest_other_atom_there": "In at 3.47 Å", "nearest_O_there_had_they_not_moved": "2.37 to 3.11 Å", "nearest_O_when_it_is_on_its_lattice_site": "9 at 2.69 to 2.98 Å"}, "by_the_learned_potential_alone": {"barrier_without_size_correction_eV": 1.6, "energies_along_the_limiting_hop_without_size_correction_eV": [0.0, 0.43, 1.11, 1.47, 1.6, 1.34, 0.71, 0.28, 0.14], "limiting_hop_bows_by_Å": 0.6}}, "ground_state": {"method": "r²SCAN", "program": "dft", "energy_above_hull_meV_per_atom": 18, "magnetic_order": "none"}, "notes_on_the_results": {"notes": ["In PET-MAD the perfect supercell is slightly unstable: relaxed from small random shifts, its atoms end up to 0.42 Å from their sites, and its energy falls by 5.0 meV per atom, or 0.54 eV in all. The hops are those of the distorted supercell, with one of each kind standing for the rest.", "As the potential relaxes it in this supercell, without DFT, the vacancy is lowest at Ba2. It is 0.14 eV higher at Ba3 and 0.26 eV higher at Ba1.", "The potential, which knows no charge, moves atoms of another element by over 0.7 Å, so DFT also started the charged vacancy without that move. The two starts ended differently. At its last step, settled or not, the one without the move lay 0.45 eV above the lowest form in r²SCAN.", "The barrier isn't corrected for the strain between the defect and its periodic copies, which is often worth 0.1 eV. The potential's correction, from a cell of 324 atoms (17.6 Å), wasn't applied, since the potential misses r²SCAN's energy for a form or saddle here by over 0.2 eV. With the larger cell's energies, the potential's own barrier would go from 1.60 to 1.55 eV. No elastic band was run there, and its forms and saddles were only relaxed again, so one of them may have turned into another.", "On the potential's vacancy and saddle, r²SCAN found forces of 0.14 eV/Å (rms). Relaxing them in r²SCAN moved atoms by up to 0.06 Å. That took 1 step for the vacancy and 1 step for the saddle.", "Of 8 candidate hops, the potential has a finished band for 3. The search dropped 4 of the 8 beforehand, for lying over about 5 eV halfway or for sliding to another resting place. With no correction for the cell's size, it has the limiting hop's top at 1.60 eV. The lowest hops that this calculation left to the potential are one from Ba3 to Ba1, of 3.98 Å, with its top at 2.66 eV; one from Ba3 to Ba3, of 5.71 Å along c, at 3.32 eV. Those with no finished band include one from Ba2 to Ba2, of 5.86 Å along a, whose roughly relaxed middle lies at 4.13 eV.", "Joining hops into one network in all three directions takes 2.76 eV, by a calculation that rests partly on structures which only the potential relaxed.", "In the supercell the potential has 1.60 eV for the saddle that limits its own easiest path, and on the same structures, with no atom moved, a second potential, PET-OMat, has 1.37 eV.", "The remaining notes are on the crystal's structure and ground state.", "The crystal lies 18 meV per atom above another structure of this formula, one built by analogy with a form of Ba₂InGaO₅, in space group Imma."]}, "run_times": {"this_property": ["The learned potential PET-MAD, relaxations and nudged elastic bands for a vacancy's hops, then single points of the smaller cell in PET-OMat (107 atoms, at least 3 paths, minima and saddles relaxed again with 323 atoms): 9.8 min on 16 vCPUs (AMD EPYC).", "The learned potential PET-MAD, finite-difference Hessian to precondition DFT's steps, 5 runs (107 atoms): 1.7 to 2.6 min each on 4 vCPUs, summing to 12 min.", "r²SCAN single point, 12 runs (107 atoms, 1 k-point, charged cell): 10 to 20 s each on 16 vCPUs (AMD EPYC), summing to 3.0 min.", "Together these used 4.2 vCPU-hours."]}}